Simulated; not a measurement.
{"formula": "HoAuSn", "space_group": "F-43m", "property": "Raman spectrum", "method": {"name": "harmonic modes at Γ, from force constants, Born charges and Raman tensors by perturbation theory in r²SCAN, with Placzek's formula for a powder's areas at 532 nm and 300 K, off resonance", "program": "Our DFT code, with our own scripts for the modes, their symmetries and their areas", "known_error": "In our tests on 40 insulators, half of 110 measured Raman lines were met within 1.4%, and nine in ten within 7%."}, "notes": ["Strongest means of largest area. Widths aren't calculated, and a narrow line may stand taller.", "Polar modes are given at their transverse frequencies, with only the Raman area that is scattered within about 15 cm⁻¹ of those. Their longitudinal and oblique waves scatter at other frequencies, and are left out of the lines, the total and the shares.", "Our tests of these vibrations against measurement had no crystal with a partly filled 4f shell in the core.", "Stability away from Γ wasn't calculated.", "The remaining notes are on the crystal's structure and ground state.", "Ho is calculated as trivalent, with its 4f electrons held in the core, so their moment and levels are left out. Its PAW file is pslibrary's, regenerated with an added f projector that was set by agreement with VASP.", "In an intermetallic compound, boride, carbide or silicide of a transition metal, the gap in r²SCAN can be too wide as well as too narrow.", "With spin–orbit coupling a gap in r²SCAN is usually too narrow, so it needn't be nearer the real one than the gap without.", "The ground state's values with spin–orbit coupling are our DFT code's without it, plus the changes that VASP finds in r²SCAN, since our DFT code can't add it with our PAW files that hold 4f electrons in the core."], "caution": "Some of these results are doubtful; see the notes after them.", "structure": {"cell": {"a": 6.657}, "sites": [["Ho", "4a", 0, 0, 0], ["Au", "4c", 0.25, 0.25, 0.25], ["Sn", "4b", 0.5, 0.5, 0.5]], "relaxed_in": "r²SCAN", "starting_structure": "a measured one from the Crystallography Open Database"}, "values": {"lines_allowed_by_symmetry": 2, "strongest_line_cm-1": null, "strongest_line_percent_of_area": null, "strongest_line_efficiency_1e-9_per_cm_per_sr": null, "total_efficiency_1e-9_per_cm_per_sr": null, "lines": [{"frequency_cm-1": 131, "symmetry": "T2", "area_percent_of_strongest": null, "kinetic_energy_and_motion": "Au 55%, Ho 41%"}, {"frequency_cm-1": 138, "symmetry": "T2", "area_percent_of_strongest": null, "kinetic_energy_and_motion": "Sn 72%, Ho 24%"}], "optical_modes_by_where_symmetry_allows_them": {"Raman and infrared": "2T2"}, "mean_electronic_permittivity": 19.47}, "ground_state": {"method": "r²SCAN", "program": "our DFT code", "energy_above_hull_meV_per_atom": 0, "magnetic_order_without_4f_moments": "none"}, "notes_on_the_results": {"notes": ["In r²SCAN the crystal has almost no gap, so any laser would be in resonance. So the lines' areas are unsettled, and nothing that rests on them counts as a value.", "By the unsettled areas, the line of largest area, at 131 cm⁻¹ and of symmetry T2, has an efficiency of 5117 × 10⁻⁹ per cm and steradian, and 77% of the area of all the transverse lines. Together, they have 6658 × 10⁻⁹ per cm and steradian.", "With a least direct gap of only 1.13 eV in r²SCAN, the Raman strengths are rough, and in our test a gap of 1.2 eV gave ZnO the wrong strongest line. They grow fast as a gap narrows, so any error in the gap shows in them, and a laser of 2.33 eV that is near the real gap, or above it, gives other strengths, by resonance.", "Spin–orbit coupling, which this spectrum leaves out, closes the crystal's calculated gap, and if it closes the real one these values don't hold."]}, "run_times": {"this_property": ["Our DFT code, r²SCAN DFPT Γ-point phonons, permittivity and Born charges with their ground state (3 atoms, 7×7×7 k-mesh, 10×10×10 non-uniform k-mesh for the field's response in a reduced basis): 1.8 min on 4 vCPUs (AMD EPYC).", "Our DFT code, r²SCAN DFPT Raman tensors and χ⁽²⁾ with their ground state (3 atoms, 5×5×5 k-mesh, 8×8×8 non-uniform k-mesh for the field's response in a reduced basis): 2.8 min on 16 vCPUs (AMD EPYC).", "Together these used 52 vCPU-minutes."]}}